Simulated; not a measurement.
{"material": "amorphous Ti₀.₆Al₀.₄O₁.₃₁N₀.₃₃ on monolayer MoS₂", "family": "amorphous insulators on monolayer channels", "design": {"channel": "MoS2", "host": "Ti", "guest": "Al", "share": 0.4, "nitrogen": 0.2}, "what": "one periodic stack of amorphous Ti₀.₆Al₀.₄O₁.₃₁N₀.₃₃ and monolayer MoS₂, with two interfaces", "formula": "Al19Mo12Ti29H8N17O65S24", "method": "A stack is periodic, with one perfect trigonal prismatic sheet of 12 formula units between the two faces of a film of the insulator. The film was melted and quenched alone by the learned potential PET-MAD, with every mass set to 25 u, and four hydrogens on each face, which extra anions balance (two H₂O in an oxide). Restraints kept it within 21 Å, the anions apart, and each hydrogen on an anion near its face. That potential, with D3's dispersion, laid the sheet on the film and set the stack's height. Then r²SCAN+rVV10 relaxed its atoms for up to about eight steps at Γ, and r²SCAN at one other k-point lined up the sheet and the film's middle by the potentials at their atoms. The insulator's edges are medians over 6 cells of the glass alone, which PET-MAD quenched and r²SCAN relaxed. They are from PBE0 with 1/ε∞ of exact exchange, in one snapshot of PET-MAD's zero-point and 300 K vibrations. The sheet is cut from the 2H crystal, as r²SCAN+rVV10 relaxes that. Its edges are the free sheet's in HSE06, each moved as spin–orbit coupling moves r²SCAN's. The code is our DFT code, but for the crystal, the spin–orbit shifts and the glass's ε∞, which are VASP's.", "check_against_measurements": {"summary": "This method failed its check, against 20 barriers for holes by photoemission on MoS₂ and WS₂ of one or more layers. A change of insulator was 1.31 eV off (root mean square), where 0.5 was allowed and predicting no change gives 1.28. The values were 1.0 eV off, and the worst, one each of TiO₂ and ZnO, 2.5 eV. Three changes of channel on silica were 0.95 eV off, against 0.57. Six conduction edges by internal photoemission were from 0.4 eV too low to 1.4 eV too high. These figures are from before hydrogen was tethered to the anions in the melt. The channel's gap, which the barrier for electrons subtracts, is unchecked, as are the density, the permittivity and the bonds.", "properties": {}}, "caveats": ["The barriers rest on the dipoles of the film's faces, which the potential and the assumed amount of hydrogen set, and the standard errors leave that out. The potential feels no long-range field, and nothing keeps a film unpolarised. So a stack's barriers are for the film's middle, between faces whose own can differ by 2 eV. An insulator that is grown on a sheet may meet it quite differently, and its screening of the sheet's gap isn't included.", "A stack has a gap if r²SCAN gives it over 0.3 eV at its one k-point. The others are averaged in, and the mean is unsound if they are the majority.", "By our own rule, a cell is partly crystallised if its cations' strongest Bragg peak is over half a perfect crystal's. Glassy ones have 0.15 to 0.4 of it, and some lie between.", "The hybrid's gaps of these glasses can miss those of real films by about 2 eV either way. Silica's is 9.9 eV against a measured 8.9 (Afanas'ev and Stesmans, 2000).", "The quick quench leaves defects in some films, such as molecules of water, or silicon with under four anions."], "against_photoemission": "This very pair wasn't compared. In the check's TiO₂ on monolayer MoS₂, the barrier for holes is within 0.1 eV of one group's measured value. In the check's TiO₂ on multilayer MoS₂, the barrier for holes is 2.49 eV above one group's measured value. Those two groups' measurements conflict by about 2.5 eV, once the calculated change with thickness is allowed for. Nitrogen moves the valence edge, and this design may miss by another amount.", "this_stack": {"electron_barrier_ev": 1.312, "hole_barrier_ev": 0.703, "r2scan_gap_at_one_k_point_ev": 1.57}, "mean_of_all_stacks": {"electron_barrier_ev": 0.739, "hole_barrier_ev": 1.278, "percent_with_a_gap": 100.0}, "partly_crystallised": false, "strongest_bragg_peak_of_the_cations": 0.23, "closest_pair_across_without_hydrogen": {"atoms": "S–O", "angstrom": 3.05}, "hydrogens_on_no_anion": 0, "oxygens_with_two_or_more_hydrogens": 1, "quench_ps": 13.8, "structure_from_learned_potential": {"lattice_angstrom": [[11.0, 0.0, 0.0], [-5.5, 9.526, 0.0], [0.0, 0.0, 24.455]], "sites_fractional": [["Mo", 0.1772, 0.6611, 0.0591], ["S", 0.8457, 0.3299, 0.9973], ["S", 0.8481, 0.3314, 0.1214], ["Mo", 0.3447, 0.9954, 0.0591], ["S", 0.0117, 0.6617, 0.9951], ["S", 0.0121, 0.6638, 0.1227], ["Mo", 0.1798, 0.1621, 0.0582], ["S", 0.845, 0.8275, 0.9947], ["S", 0.8456, 0.8289, 0.122], ["Mo", 0.3451, 0.4955, 0.0591], ["S", 0.0124, 0.1617, 0.9947], ["S", 0.012, 0.16, 0.1203], ["Mo", 0.5117, 0.8283, 0.0593], ["S", 0.18, 0.4965, 0.9952], ["S", 0.1788, 0.4957, 0.1227], ["Mo", 0.512, 0.3297, 0.0595], ["S", 0.179, 0.9952, 0.9948], ["S", 0.1781, 0.9955, 0.1222], ["Mo", 0.6789, 0.6621, 0.0589], ["S", 0.3463, 0.33, 0.9953], ["S", 0.3445, 0.3289, 0.1228], ["Mo", 0.8448, 0.9937, 0.058], ["S", 0.5119, 0.6621, 0.9956], ["S", 0.5122, 0.662, 0.1226], ["Mo", 0.678, 0.1619, 0.0594], ["S", 0.3439, 0.8275, 0.9961], ["S", 0.3444, 0.8287, 0.1226], ["Mo", 0.8457, 0.4981, 0.0592], ["S", 0.5117, 0.1631, 0.9959], ["S", 0.5115, 0.1624, 0.123], ["Mo", 0.0118, 0.8284, 0.0584], ["S", 0.6784, 0.4953, 0.9955], ["S", 0.679, 0.4969, 0.123], ["Mo", 0.0144, 0.3295, 0.0584], ["S", 0.678, 0.9958, 0.9954], ["S", 0.6797, 0.9955, 0.1224], ["Ti", 0.7998, 0.9312, 0.3521], ["O", 0.1987, 0.7531, 0.6646], ["O", 0.4066, 0.8496, 0.3969], ["Ti", 0.1388, 0.8101, 0.4103], ["O", 0.1089, 0.2253, 0.5927], ["O", 0.5927, 0.5036, 0.289], ["O", 0.4618, 0.2726, 0.7246], ["O", 0.5752, 0.9299, 0.7889], ["Al", 0.827, 0.7037, 0.8179], ["Al", 0.1507, 0.3067, 0.5302], ["N", 0.1875, 0.504, 0.6733], ["O", 0.9455, 0.4765, 0.6535], ["Al", 0.4458, 0.036, 0.3835], ["Ti", 0.8487, 0.4843, 0.3891], ["N", 0.6772, 0.4589, 0.4078], ["O", 0.2286, 0.0537, 0.6345], ["N", 0.4025, 0.3114, 0.6107], ["Ti", 0.8652, 0.8534, 0.71], ["Ti", 0.2644, 0.936, 0.6757], ["O", 0.508, 0.863, 0.5131], ["Ti", 0.5299, 0.2818, 0.4314], ["Al", 0.8904, 0.044, 0.4716], ["Ti", 0.6537, 0.577, 0.3552], ["O", 0.8025, 0.8585, 0.493], ["Ti", 0.0737, 0.1946, 0.7583], ["N", 0.8117, 0.0542, 0.4049], ["O", 0.8207, 0.1411, 0.5022], ["O", 0.2458, 0.0576, 0.5231], ["O", 0.6816, 0.1023, 0.7013], ["N", 0.0049, 0.6263, 0.5667], ["O", 0.2402, 0.2686, 0.2944], ["O", 0.0155, 0.7994, 0.8276], ["Ti", 0.362, 0.4482, 0.4372], ["O", 0.4164, 0.0005, 0.5998], ["Ti", 0.4097, 0.9413, 0.8034], ["N", 0.697, 0.3824, 0.6755], ["O", 0.9502, 0.026, 0.3088], ["N", 0.3088, 0.6977, 0.2856], ["O", 0.8481, 0.1202, 0.833], ["Ti", 0.4233, 0.3272, 0.3031], ["N", 0.4782, 0.229, 0.3529], ["N", 0.7815, 0.3585, 0.7745], ["Ti", 0.6627, 0.3624, 0.8384], ["Ti", 0.5094, 0.4417, 0.5475], ["O", 0.4841, 0.9842, 0.8838], ["N", 0.5027, 0.015, 0.3115], ["O", 0.0746, 0.1528, 0.4823], ["Ti", 0.0175, 0.5525, 0.5005], ["O", 0.4583, 0.4894, 0.3722], ["N", 0.0585, 0.3546, 0.7793], ["Ti", 0.7583, 0.9455, 0.8005], ["Al", 0.8711, 0.7748, 0.4479], ["O", 0.1486, 0.8137, 0.3385], ["Al", 0.7637, 0.1808, 0.4379], ["O", 0.334, 0.4117, 0.5182], ["O", 0.5916, 0.89, 0.6325], ["Ti", 0.5824, 0.2011, 0.2932], ["N", 0.5862, 0.1501, 0.433], ["O", 0.9926, 0.4248, 0.8821], ["Al", 0.4683, 0.8799, 0.5813], ["O", 0.2854, 0.9941, 0.4208], ["O", 0.5085, 0.2859, 0.5195], ["O", 0.52, 0.5667, 0.6747], ["Ti", 0.3772, 0.1348, 0.5705], ["O", 0.3387, 0.6977, 0.5958], ["O", 0.4257, 0.9906, 0.719], ["N", 0.951, 0.9836, 0.7677], ["O", 0.1948, 0.7065, 0.47], ["O", 0.5445, 0.661, 0.5732], ["O", 0.0065, 0.5337, 0.2608], ["O", 0.7947, 0.372, 0.5443], ["O", 0.7455, 0.8006, 0.8375], ["N", 0.8244, 0.6691, 0.7407], ["Al", 0.3785, 0.7697, 0.4615], ["O", 0.1298, 0.8961, 0.7329], ["O", 0.6068, 0.5715, 0.4878], ["O", 0.631, 0.8344, 0.3156], ["O", 0.4848, 0.3495, 0.8413], ["O", 0.7375, 0.2367, 0.2366], ["N", 0.9029, 0.3769, 0.4372], ["O", 0.285, 0.0148, 0.8176], ["Ti", 0.5978, 0.7276, 0.5064], ["O", 0.768, 0.7613, 0.3897], ["Ti", 0.911, 0.3531, 0.2765], ["O", 0.1912, 0.4121, 0.4256], ["O", 0.3364, 0.2587, 0.4366], ["Ti", 0.823, 0.4885, 0.5987], ["Al", 0.8851, 0.2774, 0.5489], ["Ti", 0.846, 0.5155, 0.7227], ["O", 0.8506, 0.6172, 0.3312], ["Al", 0.2518, 0.6658, 0.7201], ["Al", 0.5569, 0.9136, 0.7126], ["Ti", 0.9061, 0.3077, 0.8239], ["N", 0.2746, 0.7638, 0.7877], ["O", 0.8928, 0.9433, 0.6453], ["Al", 0.4786, 0.6844, 0.6403], ["O", 0.5369, 0.1713, 0.7995], ["Al", 0.1072, 0.9772, 0.7991], ["O", 0.2057, 0.2401, 0.7082], ["Ti", 0.1429, 0.5815, 0.6088], ["O", 0.0382, 0.584, 0.7447], ["O", 0.7804, 0.3393, 0.3284], ["N", 0.0722, 0.4293, 0.5417], ["Ti", 0.3814, 0.2132, 0.7948], ["Ti", 0.5371, 0.4179, 0.6647], ["Al", 0.1353, 0.6604, 0.3068], ["Ti", 0.0217, 0.3931, 0.7049], ["O", 0.7145, 0.8846, 0.7221], ["Al", 0.0627, 0.2013, 0.2948], ["Al", 0.1022, 0.7471, 0.7788], ["Al", 0.1942, 0.0859, 0.4574], ["Al", 0.2163, 0.2116, 0.6388], ["O", 0.9955, 0.2521, 0.2366], ["Al", 0.0522, 0.4091, 0.3926], ["O", 0.6689, 0.5161, 0.5968], ["O", 0.9405, 0.6566, 0.444], ["Ti", 0.8058, 0.0549, 0.6543], ["O", 0.8173, 0.1705, 0.6051], ["O", 0.7644, 0.5441, 0.8519], ["O", 0.0158, 0.3142, 0.3312], ["O", 0.9517, 0.1951, 0.6969], ["O", 0.4285, 0.7345, 0.7039], ["Ti", 0.6201, 0.2226, 0.7253], ["Ti", 0.4667, 0.8346, 0.3236], ["O", 0.0713, 0.5699, 0.3697], ["O", 0.0419, 0.9176, 0.4346], ["O", 0.4744, 0.2422, 0.2496], ["O", 0.1893, 0.167, 0.8112], ["O", 0.4404, 0.6509, 0.4557], ["O", 0.7143, 0.2613, 0.8848], ["H", 0.8512, 0.5903, 0.2937], ["H", 0.9827, 0.214, 0.2001], ["H", 0.3163, 0.6311, 0.259], ["H", 0.7264, 0.1798, 0.2051], ["H", 0.5715, 0.075, 0.8876], ["H", 0.7695, 0.3024, 0.9179], ["H", 0.0931, 0.4842, 0.8814], ["H", 0.4889, 0.9175, 0.908]]}, "structure_after_r2scan": {"lattice_angstrom": [[11.0, 0.0, 0.0], [-5.5, 9.526, 0.0], [0.0, 0.0, 24.455]], "sites_fractional": [["Mo", 0.2017, 0.6499, 0.0613], ["S", 0.8685, 0.3174, 0.9984], ["S", 0.8717, 0.3195, 0.1241], ["Mo", 0.3688, 0.9838, 0.0617], ["S", 0.0357, 0.6508, 0.9971], ["S", 0.036, 0.6519, 0.1251], ["Mo", 0.2037, 0.1506, 0.0607], ["S", 0.8688, 0.8166, 0.9968], ["S", 0.8696, 0.8179, 0.1248], ["Mo", 0.3693, 0.4841, 0.0613], ["S", 0.0365, 0.1502, 0.9966], ["S", 0.0362, 0.1493, 0.1235], ["Mo", 0.536, 0.8171, 0.0617], ["S", 0.2034, 0.4846, 0.997], ["S", 0.2021, 0.4833, 0.1252], ["Mo", 0.5359, 0.3179, 0.0621], ["S", 0.2036, 0.984, 0.9969], ["S", 0.2023, 0.9842, 0.1252], ["Mo", 0.7025, 0.6507, 0.0613], ["S", 0.3706, 0.3181, 0.9974], ["S", 0.3685, 0.3173, 0.1254], ["Mo", 0.8688, 0.9835, 0.0605], ["S", 0.5361, 0.6511, 0.9975], ["S", 0.5359, 0.6503, 0.1255], ["Mo", 0.7019, 0.1506, 0.0618], ["S", 0.3691, 0.8166, 0.9981], ["S", 0.3685, 0.8165, 0.1255], ["Mo", 0.8692, 0.4855, 0.0613], ["S", 0.5351, 0.1514, 0.9985], ["S", 0.5348, 0.1502, 0.1258], ["Mo", 0.0362, 0.8179, 0.0609], ["S", 0.7017, 0.4837, 0.9976], ["S", 0.703, 0.4848, 0.1258], ["Mo", 0.0371, 0.3176, 0.0604], ["S", 0.7013, 0.9842, 0.9973], ["S", 0.7034, 0.9842, 0.1254], ["Ti", 0.792, 0.9318, 0.3525], ["O", 0.1944, 0.7584, 0.6634], ["O", 0.3987, 0.8516, 0.3959], ["Ti", 0.1312, 0.812, 0.409], ["O", 0.1028, 0.229, 0.5926], ["O", 0.5861, 0.5026, 0.2887], ["O", 0.456, 0.2771, 0.7246], ["O", 0.5701, 0.9342, 0.7875], ["Al", 0.8232, 0.7092, 0.8169], ["Al", 0.1438, 0.309, 0.5298], ["N", 0.1839, 0.5076, 0.6712], ["O", 0.9393, 0.4792, 0.6518], ["Al", 0.4368, 0.0375, 0.3823], ["Ti", 0.8411, 0.4865, 0.3889], ["N", 0.6692, 0.4607, 0.4072], ["O", 0.2245, 0.059, 0.6338], ["N", 0.3968, 0.3157, 0.6105], ["Ti", 0.8624, 0.8597, 0.7085], ["Ti", 0.2612, 0.9415, 0.6745], ["O", 0.501, 0.8648, 0.5121], ["Ti", 0.5229, 0.2829, 0.4313], ["Al", 0.8833, 0.046, 0.4719], ["Ti", 0.6456, 0.5791, 0.3546], ["O", 0.7959, 0.8605, 0.4932], ["Ti", 0.0674, 0.2002, 0.7579], ["N", 0.8027, 0.0538, 0.4051], ["O", 0.8143, 0.1449, 0.502], ["O", 0.2399, 0.0599, 0.5223], ["O", 0.6782, 0.1066, 0.701], ["N", 0.9996, 0.6333, 0.5657], ["O", 0.2323, 0.272, 0.2943], ["O", 0.0117, 0.8049, 0.8262], ["Ti", 0.3553, 0.4495, 0.4368], ["O", 0.4121, 0.0052, 0.5993], ["Ti", 0.4045, 0.9449, 0.802], ["N", 0.691, 0.3855, 0.6749], ["O", 0.9419, 0.0266, 0.3089], ["N", 0.3016, 0.6995, 0.2854], ["O", 0.8483, 0.1294, 0.8287], ["Ti", 0.4157, 0.3281, 0.3028], ["N", 0.4689, 0.2274, 0.3518], ["N", 0.779, 0.3633, 0.7735], ["Ti", 0.6588, 0.3656, 0.8384], ["Ti", 0.5025, 0.4457, 0.5472], ["O", 0.473, 0.9867, 0.8839], ["N", 0.4983, 0.0162, 0.3108], ["O", 0.0678, 0.1546, 0.4823], ["Ti", 0.0107, 0.5588, 0.4995], ["O", 0.4504, 0.4906, 0.3716], ["N", 0.0575, 0.3663, 0.7773], ["Ti", 0.7552, 0.9504, 0.7987], ["Al", 0.8646, 0.7778, 0.4479], ["O", 0.1412, 0.8168, 0.3372], ["Al", 0.756, 0.1823, 0.4373], ["O", 0.3268, 0.4127, 0.5176], ["O", 0.5856, 0.8936, 0.6315], ["Ti", 0.5737, 0.2017, 0.2919], ["N", 0.5775, 0.1508, 0.4324], ["O", 0.9921, 0.4322, 0.8813], ["Al", 0.4629, 0.8842, 0.5803], ["O", 0.2774, 0.9955, 0.4201], ["O", 0.5027, 0.2896, 0.5191], ["O", 0.5157, 0.5718, 0.6745], ["Ti", 0.372, 0.1389, 0.5694], ["O", 0.3317, 0.7018, 0.5943], ["O", 0.4236, 0.9976, 0.7178], ["N", 0.9466, 0.9888, 0.7662], ["O", 0.1884, 0.7098, 0.4693], ["O", 0.5353, 0.6607, 0.5726], ["O", 0.9977, 0.5344, 0.2608], ["O", 0.7906, 0.3803, 0.5424], ["O", 0.7423, 0.8065, 0.8364], ["N", 0.8229, 0.6751, 0.7395], ["Al", 0.3712, 0.7714, 0.4605], ["O", 0.1249, 0.9023, 0.7315], ["O", 0.5973, 0.5727, 0.4868], ["O", 0.6225, 0.8321, 0.3158], ["O", 0.4811, 0.3509, 0.8429], ["O", 0.7297, 0.2336, 0.2356], ["N", 0.8948, 0.3779, 0.4359], ["O", 0.2818, 0.0209, 0.8159], ["Ti", 0.59, 0.7301, 0.5057], ["O", 0.7608, 0.763, 0.3903], ["Ti", 0.9019, 0.3534, 0.2767], ["O", 0.1844, 0.4146, 0.4252], ["O", 0.3288, 0.2595, 0.4355], ["Ti", 0.8177, 0.4941, 0.5978], ["Al", 0.8784, 0.2831, 0.5479], ["Ti", 0.8401, 0.5183, 0.7219], ["O", 0.8432, 0.6201, 0.3311], ["Al", 0.246, 0.6704, 0.7184], ["Al", 0.5523, 0.9173, 0.7113], ["Ti", 0.9055, 0.3163, 0.8222], ["N", 0.2684, 0.7697, 0.7854], ["O", 0.8866, 0.9484, 0.644], ["Al", 0.4717, 0.6869, 0.6395], ["O", 0.5347, 0.1773, 0.799], ["Al", 0.1035, 0.9827, 0.7978], ["O", 0.1987, 0.2435, 0.7079], ["Ti", 0.1365, 0.5829, 0.6063], ["O", 0.0341, 0.5893, 0.7422], ["O", 0.7716, 0.3424, 0.3273], ["N", 0.067, 0.4347, 0.5416], ["Ti", 0.3769, 0.2185, 0.7949], ["Ti", 0.5316, 0.4219, 0.6644], ["Al", 0.1272, 0.6625, 0.3064], ["Ti", 0.0176, 0.3983, 0.7024], ["O", 0.7097, 0.8881, 0.7214], ["Al", 0.0545, 0.2024, 0.2952], ["Al", 0.0951, 0.7523, 0.7761], ["Al", 0.187, 0.0876, 0.4568], ["Al", 0.2101, 0.2149, 0.6384], ["O", 0.9855, 0.2487, 0.2366], ["Al", 0.0463, 0.4128, 0.3923], ["O", 0.663, 0.5194, 0.5962], ["O", 0.932, 0.6581, 0.4441], ["Ti", 0.8015, 0.0625, 0.6533], ["O", 0.8115, 0.1806, 0.6053], ["O", 0.7598, 0.5482, 0.8498], ["O", 0.0075, 0.3162, 0.3309], ["O", 0.9472, 0.2005, 0.6964], ["O", 0.4226, 0.7389, 0.7026], ["Ti", 0.6143, 0.2256, 0.7246], ["Ti", 0.4602, 0.8353, 0.3233], ["O", 0.0652, 0.5733, 0.3696], ["O", 0.0347, 0.9196, 0.4338], ["O", 0.4655, 0.2429, 0.2486], ["O", 0.1838, 0.1711, 0.8103], ["O", 0.4333, 0.653, 0.4551], ["O", 0.7134, 0.2681, 0.8857], ["H", 0.8427, 0.591, 0.2937], ["H", 0.9588, 0.1957, 0.2032], ["H", 0.3081, 0.6265, 0.262], ["H", 0.7196, 0.159, 0.2121], ["H", 0.5622, 0.0746, 0.8889], ["H", 0.7769, 0.3126, 0.9164], ["H", 0.0925, 0.4923, 0.8798], ["H", 0.4645, 0.9193, 0.9112]]}, "definitions": "The barrier for holes is the channel's valence edge less the insulator's, and that for electrons is the insulator's conduction edge less the channel's. By our own rule, the glass's valence edge passes over one filled level for every 20 anions, which in oxides usually puts it 0.2 to 0.7 eV under the highest, and with nitrogen can put it further. Its conduction edge passes over up to as many empty levels that are spread over fewer than ten atoms.", "run_times": ["r²SCAN and HSE06 on the channel in our DFT code, 2 runs (3 to 12 atoms): 8 to 30 s each on 16 vCPUs (AMD EPYC, Intel Xeon).", "melt, quench and vibrations of the glass with PET-MAD, 6 runs (113 atoms): 2,168 to 2,522 s each on 4 vCPUs (AMD EPYC).", "r²SCAN relaxation of the glass in our DFT code, 6 runs (113 atoms): 167 to 405 s each on 16 vCPUs (AMD EPYC).", "levels of the glass in our DFT code, once with HSE06 and twice with dielectric-dependent PBE0, 6 runs (113 atoms): 257 to 514 s each on 16 vCPUs (AMD EPYC).", "melt and quench of the film with PET-MAD, 16 runs (138 atoms): 1,453 to 4,272 s each on 4 vCPUs (AMD EPYC, Intel Xeon).", "relaxation of the sheet on the film with PET-MAD and D3, 16 runs (174 atoms): 277 to 660 s each on 4 vCPUs (AMD EPYC, Intel Xeon).", "r²SCAN+rVV10 relaxation of the stack in our DFT code, 16 runs (174 atoms): 69 to 223 s each on 16 vCPUs (AMD EPYC, Intel Xeon)."]}